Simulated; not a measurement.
{"formula": "Ti2AlC", "space_group": "P6_3/mmc", "property": "relaxed structure and ground state", "method": {"name": "LAK", "program": "VASP 6.6.1", "in_general": "The crystal is relaxed with density functional theory in VASP, a plane-wave PAW code, using LAK, a meta-GGA functional, with spin. DFT starts from a learned potential's guess (PET-MAD or PET-OMat) where that lies near the starting structure, and from the starting structure too where the guess goes far. A few collinear magnetic orders are tried wherever a moment survives, and the relaxation keeps the starting symmetry unless such an order lowers it. All this is at 0 K, for perfectly ordered crystals, without zero-point energy, spin–orbit coupling, a Hubbard U or long-range dispersion forces. VASP gives the energies, forces and stresses, and our own optimiser moves the atoms and the cell, with the stress corrected for the finite cutoff."}, "structure": {"cell": {"a": 3.07, "c": 13.776}, "sites": [["Ti", "4f", "1/3", "2/3", 0.5839], ["Al", "2c", "1/3", "2/3", 0.25], ["C", "2a", 0, 0, 0]], "relaxed_in": "LAK", "starting_structure": "a calculated one from the Materials Project", "before_relaxation": {"space_group": "P6_3/mmc", "cell": {"a": 3.057, "c": 13.686}, "sites": [["Ti", "4f", "1/3", "2/3", 0.584], ["Al", "2c", "1/3", "2/3", 0.25], ["C", "2a", 0, 0, 0]]}}, "values": {"volume_Å3_per_atom": 14.06, "density_g_per_cm3": 3.98, "formation_energy_eV_per_atom": -0.728, "band_gap_eV": 0.0, "magnetic_order": "none"}, "notes_on_the_results": {"notes": ["Relaxed Ti₂AlC: space group P6_3/mmc, 8 atoms in the primitive cell, 14.06 Å³ per atom, 3.98 g/cm³", "Neighbours: Ti has 3 C at 2.12 Å, 3 Al at 2.90 Å and 9 Ti (3 at 2.91 and 6 at 3.07 Å). Al has 6 Ti at 2.90 Å and 6 Al at 3.07 Å [anticuboctahedron]. C has 6 Ti at 2.12 Å [CTi₆ octahedron, angles 87 to 93°].", "Formation energy: −0.728 eV per atom, from ω-Ti (space group P6/mmm, ferrimagnetic in LAK, unlike the real metal; LAK puts this form 16 meV per atom lower than hcp Ti), fcc Al (space group Fm-3m) and graphite (space group P6_3/mmc).", "Magnetism: no moments. No lower state came from starting with parallel spins.", "Band gap (LAK): none, so it is a metal. The density of states at the Fermi level, averaged over about 0.1 eV, is 0.31 per eV per atom."]}, "run_times": {"this_calculation": ["VASP, LAK single point, 4 runs (8 atoms): from 64 s (300 k-points, light settings) to 2.2 min (300 k-points, spin-polarised, light settings) on 4 vCPUs (Intel Xeon), summing to 7.0 min.", "The learned potential PET-OMat, finite-difference Hessian to precondition DFT's relaxation (8 atoms): 8 s on 4 vCPUs (AMD EPYC).", "VASP, LAK relaxation (8 atoms, 300 k-points, 4 steps): 4.9 min on 4 vCPUs (Intel Xeon).", "VASP, LAK single point with band energies (8 atoms, 507 k-points, bands at 114 k-points): 5.3 min on 4 vCPUs (Intel Xeon).", "Together these used 69 vCPU-minutes."]}}